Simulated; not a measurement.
{"formula": "Sr2InNpS6", "space_group": "P2_1/c", "property": "relaxed structure and formation energy", "method": {"name": "r²SCAN+rVV10", "program": "dft", "known_error": "On compounds of Pa to Cm in our tests, with or without rVV10, it missed over 50 measured formation enthalpies by 0.07 to 0.08 eV per atom and 147 volumes by 2.2% on average."}, "notes": ["A learned potential took the relaxation's first steps, and DFT finished it. No distortion of lower symmetry was looked for, except any that an order of spins or orbitals brings, so the crystal may be unstable against one.", "The values with spin–orbit coupling rest on a further run, with no atom moved and the spins started along c. All the others leave it out. With Pa to Cm we haven't tested the coupling's effect on the formation energy against measurement, and it can differ much between functionals and between programs.", "The hull is built from a list of measured and predicted phases of these elements, in the same method. Most of those were relaxed by a learned potential and then loosely by DFT, which in a few left the potential's cell as it was.", "In our tests the cohesive energies of Th to Cm missed by up to 1 eV per atom.", "A label such as S1 counts that element's sites, in the structure's order.", "Our list of phases has no other structure of this formula, so none was compared.", "A partly filled 5f shell has several states in r²SCAN, and a calculation can end in one that is up to 0.1 eV per atom above the lowest, with another gap and another ranking of the magnetic orders.", "The moments on neptunium are the spins alone, without the orbital moment, which opposes the spin and is usually as large or larger. The real moments on neptunium, and their order, may be quite different, or they may vanish.", "Neptunium has no stable isotope, so this crystal is radioactive.", "With spin–orbit coupling a gap in r²SCAN+rVV10 is usually too narrow, so it needn't be nearer the real one than the gap without.", "r²SCAN+rVV10 can choose the wrong magnetic order, or give one to a crystal that really has none."], "structure": {"cell": {"a": 6.773, "b": 7.304, "c": 11.894, "beta": 123.8}, "sites": [["Sr", "4e", 0.2174, 0.0854, 0.747], ["In", "2a", 0, 0, 0], ["Np", "2d", 0.5, 0, 0.5], ["S", "4e", 0.1359, 0.1913, 0.4465], ["S", "4e", 0.2614, 0.6943, 0.446], ["S", "4e", 0.3585, 0.0277, 0.2492]], "relaxed_in": "r²SCAN+rVV10", "before_relaxation": {"source": "a calculated one from the Alexandria database", "space_group": "P2_1/c", "cell": {"a": 6.877, "b": 7.335, "c": 12.01, "beta": 124}, "sites": [["Sr", "4e", 0.2182, 0.0818, 0.746], ["In", "2a", 0, 0, 0], ["Np", "2d", 0.5, 0, 0.5], ["S", "4e", 0.142, 0.1916, 0.4475], ["S", "4e", 0.258, 0.699, 0.4443], ["S", "4e", 0.3599, 0.029, 0.251]]}}, "values": {"formation_energy_eV_per_atom": -1.691, "energy_above_hull_meV_per_atom": 77, "cohesive_energy_eV_per_atom": 4.68, "band_gap_eV": 0.43, "gap_is_direct": false, "least_direct_gap_eV": 0.51, "density_g_per_cm3": 4.89, "volume_Å3_per_atom": 24.45, "magnetic_order": "ferromagnetic", "kind_of_order_is_decided_in_this_method": true, "net_moment_μB_per_formula_unit": 2.0, "formation_energy_with_spin_orbit_eV_per_atom": -1.699, "band_gap_with_spin_orbit_eV": 0.32, "dimensions_of_bonding": 3, "is_polar": false, "nearest_neighbours_Å": {"Np–S": 2.58, "In–S": 2.59, "Sr–S": 2.96}, "neighbours": {"Sr": "8 S at 2.96 to 3.48 Å [1 more S at 4.01 Å]", "In": "6 S (2 at 2.59, 2 at 2.61 and 2 at 2.64 Å) [InS₆ octahedron]", "Np": "6 S (2 at 2.58, 2 at 2.59 and 2 at 2.62 Å) [NpS₆ octahedron]", "S1": "1 Np at 2.59 Å, 1 In at 2.64 Å and 3 Sr (1 at 3.00, 1 at 3.17 and 1 at 3.39 Å)", "S2": "1 In at 2.61 Å, 1 Np at 2.62 Å and 3 Sr (1 at 3.01, 1 at 3.18 and 1 at 3.48 Å)", "S3": "1 Np at 2.58 Å, 1 In at 2.59 Å and 2 Sr at 2.96 and 2.98 Å"}, "shortest_distances_of_other_pairs_Å": {"Sr–In": 3.89, "Sr–Np": 3.93}, "lowest_mixture_of_other_formulas": [{"formula": "SrNp2S5", "space_group": "P2_1/c", "share_of_atoms": 0.4, "formation_energy_eV_per_atom": -2.039, "structure_is_by_analogy": true}, {"formula": "SrIn2S4", "space_group": "Fddd", "share_of_atoms": 0.35, "formation_energy_eV_per_atom": -1.296, "structure_is_from": "the Materials Project"}, {"formula": "SrS", "space_group": "Fm-3m", "share_of_atoms": 0.2, "formation_energy_eV_per_atom": -2.489, "structure_is_from": "the Materials Project"}, {"formula": "S", "share_of_atoms": 0.05}], "energy_above_that_mixture_meV_per_atom": 77}, "notes_on_the_results": {"notes": ["Through its 8 S, Sr shares faces with 1 In and 1 Np, edges with 4 Sr, 2 In and 2 Np, and corners with 6 Sr, 1 In and 1 Np. Through its 6 S, In shares faces with 2 Sr, edges with 4 Sr, and corners with 2 Sr and 6 Np. Through its 6 S, Np shares faces with 2 Sr, edges with 4 Sr, and corners with 2 Sr and 6 In.", "The formation energy is relative to fcc Sr (ferromagnetic in r²SCAN+rVV10, unlike the real metal; the moments lower that metal by about 8 meV per Sr atom), fcc In, α-Np and orthorhombic S₈.", "The band gap is indirect, from the zone-boundary point k = (0.5, 0, −0.5) to a point near k = (0.5, 0.17, 0). Both edges of the gap belong to the majority spin. The least direct gap within one spin lies at a point near k = (0.4, 0.03, −0.02). r²SCAN puts the filled 5f levels of neptunium too high and the empty ones too low, so the real gap may be much wider than r²SCAN's. Here k is in the reciprocal axes of the conventional cell.", "Spin–orbit coupling changes the gap by at most a third, and on average narrows the direct gaps by under a third of the least one, so the bands are taken not to be inverted by it."]}, "run_times": {"relaxation_and_ground_state": ["The learned potential PET-OMat, first guess at the structure, which DFT may not use (20 atoms): 12 s on 4 vCPUs (AMD EPYC).", "r²SCAN+rVV10 single point, 19 runs: from 21 s (20 atoms, 36 k-points, light settings) to 5.4 min (80 atoms, 24 k-points, spin-polarised) on 16 vCPUs, summing to 36 min.", "r²SCAN+rVV10 relaxation (20 atoms, 36 k-points, spin-polarised, 5 steps): 3.9 min on 16 vCPUs (Intel Xeon).", "r²SCAN+rVV10 single point with band energies, 4 runs (20 atoms, spin-polarised): from 94 s (24 k-points, bands at 21 k-points) to 3.4 min (96 k-points, bands at 20 k-points) on 16 vCPUs (Intel Xeon), summing to 10 min.", "r²SCAN+rVV10+SOC single point with band energies, 2 runs (20 atoms, 24 k-points): 11 min (bands at 21 k-points) and 58 min (with a search for the band edges over many further k-points) on 16 vCPUs (Intel Xeon).", "Together these used 32 vCPU-hours."]}}